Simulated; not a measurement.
{"formula": "C24H26Br2Si2", "space_group": "P-1", "property": "band gap under pressure", "method": {"name": "r²SCAN+rVV10, from cells of slightly less and more volume with the shape and atoms relaxed, at 0 K", "program": "dft", "known_error": "In our tests of r²SCAN on nine mostly stiff crystals without moments, the gap's dE/d ln V was on average 1.0 eV from the measured one and its dE/dP 7 meV per GPa, though a soft crystal's error per GPa can be many times that."}, "notes": ["Its molecules, chains or layers are only weakly bound to one another, so the modulus, and any slope per GPa, is rough.", "The remaining notes are on the crystal's structure and ground state.", "In a crystal of molecules, the gap in r²SCAN+rVV10 was typically 35 to 45% narrower than by G₀W₀ in our tests."], "caution": "Some of these results are doubtful; see the notes after them.", "structure": {"cell": {"a": 7.406, "b": 8.981, "c": 9.814, "alpha": 112.52, "beta": 96.25, "gamma": 94.85}, "sites": [["Si", "2i", 0.224, 0.2969, 0.0328], ["C", "2i", 0.0398, 0.993, 0.438], ["C", "2i", 0.0486, 0.1054, 0.708], ["C", "2i", 0.069, 0.2648, 0.159], ["C", "2i", 0.1143, 0.1827, 0.8388], ["C", "2i", 0.2213, 0.0804, 0.4446], ["C", "2i", 0.2688, 0.5163, 0.063], ["C", "2i", 0.2773, 0.2423, 0.5428], ["C", "2i", 0.3391, 1.0005, 0.3465], ["C", "2i", 0.442, 0.213, 0.057], ["C", "2i", 0.4484, 0.3211, 0.5461], ["C", "2i", 0.4353, 0.7639, 0.5481], ["C", "2i", 0.4883, 0.9237, 0.6492], ["H", "2i", 0.0347, 0.1357, 0.1354], ["H", "2i", 0.059, 0.6852, 0.8508], ["H", "2i", 0.1356, 0.325, 0.2752], ["H", "2i", 0.1434, 0.5731, 0.0752], ["H", "2i", 0.1858, 0.309, 0.6153], ["H", "2i", 0.2955, 0.8758, 0.2678], ["H", "2i", 0.3251, 0.5288, 0.9691], ["H", "2i", 0.3675, 0.5849, 0.1641], ["H", "2i", 0.4098, 0.0899, 0.0517], ["H", "2i", 0.3954, 0.9877, 0.7219], ["H", "2i", 0.5247, 0.2856, 0.1658], ["H", "2i", 0.4895, 0.4477, 0.6199], ["H", "2i", 0.4739, 0.7919, 0.029], ["Br", "2i", 0.198, 0.6597, 0.5404]], "relaxed_in": "r²SCAN+rVV10", "starting_structure": "a measured one from the Crystallography Open Database"}, "values": {"gap_slope_with_pressure_meV_per_GPa": -138, "gap_slope_with_log_volume_eV": 1.2, "least_direct_gap_slope_with_log_volume_eV": 0.33, "hydrostatic_bulk_modulus_GPa": 8.7}, "ground_state": {"method": "r²SCAN+rVV10", "program": "dft", "energy_above_hull_meV_per_atom": 214, "band_gap_eV": 2.31, "magnetic_order": "none"}, "notes_on_the_results": {"notes": ["With 2% less and more volume (steps of 0.02 in ln V), and the shape and atoms relaxed, the pressure changes by +0.19 and −0.16 GPa, which is a bulk modulus of 8.7 GPa. Each 1% of volume changes a by 0.58%, b by 0.31% and c by 0.12%, and the angles too.", "The r²SCAN+rVV10 gap changes by −25 meV when squeezed and by +23 meV when stretched, so dE/d ln V is 1.20 eV and dE/dP is −138.2 meV per GPa.", "The least direct gap changes by −6 meV when squeezed and by +8 meV when stretched, so its dE/d ln V is 0.33 eV and its dE/dP is −38.4 meV per GPa.", "A slope of under 1 eV in the volume is within the method's error, so even its sign is unsure."]}, "run_times": {"this_property": ["r²SCAN+rVV10 relaxation in a fixed cell, 11 runs (54 atoms, 80 k-points): from 33 s (1 step) to 2.4 min (9 steps) on 16 vCPUs (Intel Xeon), summing to 16 min.", "r²SCAN+rVV10 single point with band energies, 3 runs (54 atoms, bands at 65 k-points): from 21 s (24 k-points) to 37 s (18 k-points) on 16 vCPUs (Intel Xeon), summing to 87 s.", "Together these used 4.7 vCPU-hours."]}}